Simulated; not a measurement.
{"formula": "Na8As2Se", "space_group": "C2/m", "property": "band gap", "method": {"name": "HSE06, without phonons or spin–orbit coupling, but for the values that name the coupling", "program": "dft", "known_error": "In our tests on 27 semiconductors to which it gave under 1 eV, HSE06 missed the measured gap by 0.2 eV on average."}, "notes": ["Coordinates of k are in the reciprocal axes of the conventional cell."], "values": {"band_gap_eV": 0.81, "gap_type": "indirect", "valence_top_at": "zone-boundary point k = (1, 0, 0)", "conduction_bottom_at": "Γ", "least_direct_gap_eV": 0.86, "least_direct_gap_at": "Γ", "band_gap_with_spin_orbit_eV": 0.8}, "structure": {"cell": {"a": 17.095, "b": 4.902, "c": 6.898, "beta": 113.21}, "sites": [["Na", "4i", 0.1038, 0, 0.4379], ["Na", "4i", 0.1668, 0, 0.9439], ["Na", "4i", 0.2892, 0, 0.7003], ["Na", "4i", 0.4847, 0, 0.2357], ["As", "4i", 0.3317, 0, 0.3266], ["Se", "2a", 0, 0, 0]], "relaxed_in": "r²SCAN+rVV10", "starting_structure": "a calculated one from the Alexandria database"}, "ground_state": {"method": "r²SCAN+rVV10", "program": "dft", "energy_above_hull_meV_per_atom": 27, "band_gap_eV": 0.67, "magnetic_order": "none"}, "notes_on_the_results": {"notes": ["The gap with spin–orbit coupling is HSE06's, less the 0.01 eV that the coupling takes from the gap in r²SCAN on this structure."]}, "run_times": {"this_property": ["HSE06 single point (11 atoms, 72 k-points): 41 s on 16 vCPUs (Intel Xeon).", "r²SCAN single point, 2 runs (11 atoms): 5 s (48 k-points) and 27 s (160 k-points) on 4 vCPUs.", "r²SCAN single point with band energies (11 atoms, 96 k-points, bands at 157 k-points): 9 s on 16 vCPUs (Intel Xeon).", "r²SCAN single point with band energies (11 atoms, 96 k-points, bands at 10 k-points): 7 s on 4 vCPUs (AMD EPYC).", "r²SCAN+SOC single point with band energies (11 atoms, 64 k-points, with a search for the band edges over many further k-points): 22 s on 16 vCPUs (Intel Xeon).", "Together these used 22 vCPU-minutes.", "Of these, the runs added for a study of the band edges with spin–orbit coupling (methods run: r²SCAN, r²SCAN+SOC) used 11 vCPU-minutes.", "A calculation may also rest on runs that weren't added for it."]}}